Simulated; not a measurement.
{"material": "amorphous SiO₂/largely crystalline HfO₂ with an oxide layer of Al", "family": "dipole layers between amorphous silica and largely crystalline hafnia", "design": {"dopant": "Al", "codopant": null, "share": 50}, "added_cations_1e14_per_cm2": {"Al": 7.26}, "method": "Learned potentials made this structure. NEP89 quenched the two films, and PET-MAD relaxed them, and then, with every mass set to 25 u, melted the middle of the stack at 5000 K, held it at 3200 K for 4.5 ps, cooled it to 1400 K in 9 ps and then to 100 K, and relaxed it. r²SCAN at 500 eV (PAW, Γ point, dipole correction) then relaxed it for up to 12 steps, towards 0.12 eV/Å. Atoms tagged 0 stayed where the potentials put them, and those tagged 2 moved as one body. The undoped stacks' and crystalline oxides' values were calculated beforehand in the DFT code, with the same PAW files. A threshold shift is the vacuum step of a blank, which is the same stack with a layer of HfO₂, less this stack's.", "check_against_measurements": "This method missed its check: for six elements, differences between mean shifts were 0.32 V off, where 0.25 was allowed and predicting no change gives 0.44. That supports a large change's direction, and not its size. The other quantities are unchecked. Measured with Al alone, in other stacks: +40 mV for each 10¹⁴/cm² (Suarez-Segovia et al., IEEE Electron Device Letters), and +0.12 V for 0.56 nm of its oxide (Zheng et al., IEEE Transactions on Electron Devices, 2022).", "limits": "There is no silicon channel, gate metal or fixed charge, and the layer was put at the interface by hand. The potentials have no explicit long-range electrostatics. PET-MAD's energies favour large dipoles more than r²SCAN's do, so it probably exaggerates differences between layers. The slab's free faces can set its gap. The melt's height is fixed by an assumed volume for each oxide, which the added thickness mostly repeats.", "note": "This is one small glass. Its step scatters from glass to glass by 0.6 to 1.2 V, depending on the layer, so only the mean of many is a prediction. A state's shares are as the DFT code divides it among the atoms, and another division would give other shares.", "zero_of_the_shifts": "The blank only adds HfO₂ to HfO₂, which should shift nothing, yet its vacuum step lies 0.26 ± 0.05 V from that of the stack with no layer, for an unknown cause. So the zero of these shifts is unsure by about that much, and those from the blank were mostly more negative than the measured ones.", "threshold_shift_of_all_cells_V": {"mean": 0.183, "standard_error": 0.08, "cells": 128, "mean_from_the_stack_with_no_layer": 0.448}, "r2SCAN": {"vacuum_step_hafnia_less_silica_eV": -1.079, "slab_gap_eV": 4.159, "highest_filled_state_shares": {"Si": 0.0, "O": 0.94, "Hf": 0.05, "Al": 0.01}, "lowest_empty_state_shares": {"Si": 0.0, "O": 0.4, "Hf": 0.6, "Al": 0.01}, "threshold_shift_V": -0.162, "largest_force_left_eV_per_angstrom": 0.065, "dopants": {"Al": {"effective_coordination_number": 4.37, "oxygen_bond_angstrom": 1.815, "share_of_its_oxygens_on_Si": 0.28, "share_of_its_oxygens_on_Hf": 0.86}}, "Si_O_Si_bridges": 42, "oxygens_on_one_Si": 12, "O_O_bonds": 0}, "structure_from_the_learned_potentials": {"cell_angstrom": [10.5, 10.5, 28.0], "elements": "Si Si O O O O Si Si O Si Si Si O O Si O O O O O Si Si Si O Si Si O O Si Si O Si O O O O O Si Si O O O O O O O O O O O Si O Si O O O Si O O O Si O O O O O O O O Si Si O O O O O Hf Hf Hf O O O Hf O O O O O Hf O Hf O Hf O O O O Hf O O Hf O Hf Hf Hf O O Hf Hf O Hf O O O O O Hf O O O O O Hf Hf Hf O Hf O Hf O O O O O O Hf O O O O O Hf O Hf O Al O Al O O Al O Al O Al O O O Al Al O O O Al", "tags": "11101110100010000010101010011111000100001110011001001010010111100110010111211111121212222121212112221222111211222212111221212112221111222222112111111111111111111111", "positions_angstrom": [[1.319, 9.584, 12.324], [8.042, 1.16, 9.15], [1.889, 5.705, 9.541], [2.651, 1.291, 7.193], [1.324, 0.395, 13.274], [7.736, 9.063, 12.614], [4.426, 7.708, 12.061], [8.625, 1.405, 6.083], [8.537, 6.57, 11.983], [2.862, 2.906, 7.123], [1.826, 6.92, 8.476], [10.411, 3.842, 6.034], [5.607, 10.116, 14.932], [6.499, 3.457, 7.357], [7.624, 4.631, 7.401], [4.256, 3.054, 6.202], [7.015, 5.874, 6.577], [8.949, 10.359, 5.661], [5.956, 7.195, 12.016], [7.37, 8.236, 5.535], [9.099, 9.699, 13.198], [3.783, 0.12, 7.23], [2.203, 4.123, 9.782], [3.461, 9.398, 6.199], [7.464, 7.712, 11.702], [7.291, 8.768, 8.741], [8.755, 1.414, 7.726], [9.562, 4.217, 14.215], [0.185, 1.533, 13.335], [7.58, 3.886, 10.248], [9.211, 0.834, 13.401], [4.223, 9.364, 14.562], [2.096, 7.242, 5.33], [6.136, 8.044, 7.851], [7.091, 1.838, 5.597], [1.822, 4.831, 13.864], [9.135, 4.276, 6.946], [0.604, 6.722, 5.817], [6.324, 7.329, 6.388], [3.176, 3.6, 8.582], [10.229, 9.306, 12.088], [1.844, 8.342, 13.168], [7.142, 2.41, 9.686], [7.843, 4.937, 8.964], [9.776, 2.42, 5.452], [7.531, 8.064, 10.136], [1.654, 8.34, 9.215], [1.421, 3.504, 6.616], [3.222, 7.095, 7.653], [9.057, 3.791, 10.904], [3.409, 7.758, 6.175], [8.639, 8.682, 7.782], [6.364, 3.977, 13.175], [4.869, 7.239, 5.666], [3.954, 8.126, 10.565], [10.0, 7.893, 5.552], [8.78, 8.806, 6.134], [2.181, 10.004, 11.011], [7.026, 10.352, 8.989], [6.57, 4.096, 11.546], [10.166, 2.637, 10.618], [3.521, 6.477, 12.671], [0.831, 3.217, 9.661], [5.224, 0.85, 7.006], [3.758, 9.966, 8.691], [0.356, 2.446, 12.05], [2.901, 3.98, 11.215], [0.204, 5.249, 5.197], [0.657, 6.54, 7.435], [2.925, 9.154, 9.837], [5.748, 2.313, 6.485], [9.378, 1.271, 10.139], [7.837, 4.65, 17.763], [6.492, 6.157, 19.196], [8.125, 2.605, 22.798], [9.168, 2.304, 18.652], [5.995, 1.395, 15.593], [5.835, 4.279, 18.524], [2.072, 6.85, 14.413], [10.105, 4.136, 16.629], [3.938, 9.943, 19.072], [2.875, 6.109, 22.792], [1.079, 7.605, 18.255], [0.066, 2.608, 22.741], [6.862, 2.711, 14.12], [8.127, 6.103, 22.793], [2.868, 9.608, 22.795], [0.02, 7.86, 20.784], [9.271, 7.856, 22.37], [9.616, 6.344, 18.587], [6.684, 9.604, 21.27], [1.087, 2.889, 19.093], [9.272, 0.854, 22.373], [1.537, 5.73, 19.008], [7.797, 4.351, 20.981], [3.78, 7.963, 15.253], [5.793, 7.507, 17.132], [4.018, 0.856, 22.371], [5.27, 0.855, 20.786], [7.8, 0.852, 20.985], [2.194, 1.34, 15.847], [5.271, 7.854, 20.784], [4.018, 7.857, 22.368], [4.021, 4.357, 22.372], [0.392, 0.866, 18.586], [0.974, 7.35, 16.22], [0.331, 0.477, 16.539], [1.435, 6.109, 21.265], [7.868, 6.876, 17.761], [2.189, 3.642, 16.339], [6.685, 6.103, 21.27], [7.798, 7.856, 20.983], [5.27, 4.355, 20.788], [0.022, 0.856, 20.785], [9.355, 9.198, 14.751], [0.067, 6.108, 22.738], [8.067, 4.282, 15.69], [6.665, 9.525, 19.126], [6.699, 2.614, 19.233], [2.548, 7.86, 20.976], [2.55, 0.859, 20.979], [1.145, 9.47, 19.075], [6.684, 2.602, 21.271], [9.796, 4.21, 18.664], [1.432, 9.609, 21.265], [9.18, 10.342, 18.361], [4.92, 8.375, 18.832], [0.062, 9.609, 22.74], [1.435, 2.608, 21.267], [2.873, 2.608, 22.796], [3.155, 7.605, 17.91], [8.377, 6.288, 15.842], [7.857, 0.83, 16.398], [5.94, 3.823, 16.321], [5.309, 9.604, 22.738], [9.272, 4.353, 22.368], [5.315, 2.604, 22.744], [5.317, 6.108, 22.744], [8.12, 9.605, 22.803], [2.549, 4.358, 20.981], [4.099, 2.913, 18.868], [2.59, 4.072, 18.276], [0.021, 4.354, 20.782], [7.479, 0.878, 18.499], [10.358, 6.686, 14.075], [3.231, 4.727, 12.709], [4.199, 5.248, 17.802], [4.109, 1.112, 18.643], [3.036, 10.31, 15.07], [4.37, 9.045, 12.971], [9.24, 10.119, 16.487], [3.659, 5.639, 15.404], [9.05, 5.688, 13.357], [4.736, 4.109, 13.535], [4.273, 3.987, 15.453], [2.487, 1.189, 17.786], [7.27, 5.156, 13.878], [0.741, 2.314, 14.644], [0.677, 4.022, 15.124], [4.199, 6.8, 16.629], [4.085, 2.211, 15.365], [5.544, 1.038, 17.529], [9.125, 8.363, 16.995], [9.755, 7.538, 15.507]]}, "structure_after_r2SCAN": {"cell_angstrom": [10.5, 10.5, 28.0], "elements": "Si Si O O O O Si Si O Si Si Si O O Si O O O O O Si Si Si O Si Si O O Si Si O Si O O O O O Si Si O O O O O O O O O O O Si O Si O O O Si O O O Si O O O O O O O O Si Si O O O O O Hf Hf Hf O O O Hf O O O O O Hf O Hf O Hf O O O O Hf O O Hf O Hf Hf Hf O O Hf Hf O Hf O O O O O Hf O O O O O Hf Hf Hf O Hf O Hf O O O O O O Hf O O O O O Hf O Hf O Al O Al O O Al O Al O Al O O O Al Al O O O Al", "tags": "11101110100010000010101010011111000100001110011001001010010111100110010111211111121212222121212112221222111211222212111221212112221111222222112111111111111111111111", "positions_angstrom": [[1.466, 9.603, 12.318], [8.06, 1.145, 9.153], [1.891, 5.704, 9.536], [2.651, 1.291, 7.193], [1.454, 0.415, 13.272], [7.876, 9.086, 12.564], [4.569, 7.717, 11.998], [8.625, 1.405, 6.083], [8.693, 6.607, 11.95], [2.862, 2.906, 7.123], [1.826, 6.92, 8.476], [10.411, 3.842, 6.034], [5.853, 10.082, 14.842], [6.499, 3.457, 7.357], [7.624, 4.631, 7.401], [4.256, 3.054, 6.202], [7.015, 5.874, 6.577], [8.949, 10.359, 5.661], [6.092, 7.184, 11.989], [7.37, 8.236, 5.535], [9.248, 9.72, 13.13], [3.783, 0.12, 7.23], [2.207, 4.125, 9.773], [3.461, 9.398, 6.199], [7.592, 7.72, 11.679], [7.291, 8.768, 8.741], [8.755, 1.414, 7.726], [9.742, 4.253, 14.151], [0.312, 1.554, 13.295], [7.624, 3.876, 10.218], [9.335, 0.856, 13.338], [4.446, 9.373, 14.467], [2.096, 7.242, 5.33], [6.136, 8.044, 7.851], [7.091, 1.838, 5.597], [2.005, 4.854, 13.821], [9.135, 4.276, 6.946], [0.604, 6.722, 5.817], [6.324, 7.329, 6.388], [3.176, 3.6, 8.582], [10.385, 9.326, 12.035], [2.026, 8.384, 13.155], [7.171, 2.401, 9.674], [7.843, 4.937, 8.964], [9.776, 2.42, 5.452], [7.604, 8.061, 10.113], [1.683, 8.327, 9.245], [1.421, 3.504, 6.616], [3.222, 7.095, 7.653], [9.095, 3.756, 10.884], [3.409, 7.758, 6.175], [8.639, 8.682, 7.782], [6.507, 4.009, 13.104], [4.869, 7.239, 5.666], [4.049, 8.1, 10.509], [10.0, 7.893, 5.552], [8.78, 8.806, 6.134], [2.315, 10.026, 11.006], [7.026, 10.352, 8.989], [6.621, 4.155, 11.481], [10.204, 2.611, 10.585], [3.662, 6.494, 12.613], [0.842, 3.22, 9.615], [5.224, 0.85, 7.006], [3.758, 9.966, 8.691], [0.463, 2.426, 11.981], [2.942, 3.979, 11.184], [0.204, 5.249, 5.197], [0.657, 6.54, 7.435], [2.982, 9.127, 9.835], [5.748, 2.313, 6.485], [9.409, 1.245, 10.122], [8.071, 4.732, 17.683], [6.772, 6.253, 19.101], [8.434, 2.696, 22.679], [9.429, 2.393, 18.549], [6.21, 1.382, 15.45], [6.072, 4.37, 18.436], [2.268, 6.872, 14.371], [10.323, 4.238, 16.552], [4.22, 10.042, 18.997], [3.184, 6.201, 22.672], [1.323, 7.704, 18.172], [0.376, 2.699, 22.621], [6.966, 2.689, 13.961], [8.436, 6.195, 22.674], [3.177, 9.7, 22.676], [0.33, 7.952, 20.665], [9.58, 7.948, 22.251], [9.843, 6.422, 18.502], [6.994, 9.696, 21.151], [1.367, 2.97, 18.982], [9.581, 0.945, 22.253], [1.78, 5.816, 18.891], [8.107, 4.442, 20.862], [4.016, 7.966, 15.146], [6.023, 7.57, 17.031], [4.328, 0.947, 22.252], [5.58, 0.946, 20.667], [8.109, 0.944, 20.865], [2.409, 1.378, 15.717], [5.58, 7.945, 20.664], [4.328, 7.949, 22.248], [4.33, 4.448, 22.253], [0.652, 0.95, 18.472], [1.179, 7.404, 16.147], [0.574, 0.508, 16.42], [1.744, 6.201, 21.145], [8.107, 6.974, 17.668], [2.378, 3.643, 16.254], [6.994, 6.195, 21.15], [8.108, 7.947, 20.863], [5.58, 4.446, 20.668], [0.331, 0.947, 20.666], [9.554, 9.23, 14.67], [0.377, 6.2, 22.618], [8.28, 4.362, 15.645], [6.943, 9.59, 18.998], [6.956, 2.702, 19.114], [2.858, 7.951, 20.857], [2.859, 0.95, 20.86], [1.415, 9.576, 18.97], [6.993, 2.693, 21.152], [10.038, 4.299, 18.592], [1.741, 9.7, 21.146], [9.43, 10.443, 18.238], [5.174, 8.464, 18.729], [0.372, 9.7, 22.621], [1.745, 2.699, 21.148], [3.183, 2.7, 22.677], [3.372, 7.734, 17.8], [8.59, 6.359, 15.736], [8.099, 0.913, 16.27], [6.156, 3.94, 16.222], [5.619, 9.696, 22.619], [9.581, 4.444, 22.249], [5.625, 2.696, 22.625], [5.626, 6.2, 22.624], [8.429, 9.696, 22.684], [2.859, 4.449, 20.862], [4.341, 2.986, 18.72], [2.834, 4.166, 18.152], [0.331, 4.445, 20.663], [7.724, 0.97, 18.378], [10.561, 6.713, 14.002], [3.364, 4.752, 12.637], [4.437, 5.394, 17.822], [4.346, 1.192, 18.481], [3.288, 10.343, 14.98], [4.547, 9.078, 12.87], [9.475, 10.187, 16.388], [3.829, 5.651, 15.411], [9.232, 5.727, 13.311], [4.886, 4.181, 13.466], [4.516, 4.026, 15.334], [2.728, 1.223, 17.646], [7.448, 5.154, 13.808], [0.89, 2.357, 14.573], [0.862, 4.056, 15.056], [4.42, 6.856, 16.57], [4.322, 2.254, 15.261], [5.794, 1.106, 17.404], [9.357, 8.438, 16.911], [9.973, 7.589, 15.425]]}, "run_times": ["melt and quench of 2 cells with the learned potential PET-MAD, 64 runs (164 atoms): 2,243 to 5,578 s each on 4 vCPUs (AMD EPYC, Intel Xeon).", "r²SCAN relaxation, 128 runs (164 atoms): 92 to 671 s each on 16 vCPUs (AMD EPYC, Intel Xeon).", "HSE06 single point, 4 runs (164 atoms): 344 to 856 s each on 16 vCPUs (AMD EPYC, Intel Xeon)."]}